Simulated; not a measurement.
{"formula": "MnRu5Al6", "space_group": "Immm", "property": "magnetic moments under pressure", "method": {"name": "r²SCAN, from cells of slightly less and more volume with the shape and atoms relaxed, at 0 K", "program": "dft", "known_error": "In our tests of r²SCAN on three strongly magnetic metals, the net moment's fall with pressure was within 12% of the measured one in two of them, but three times too small in YFe₂, and in 29 crystals whose d ln m/d ln V was 1 or more, another meta-GGA found no magnetic order in half, and typically differed by a factor of two in the rest."}, "notes": ["The remaining notes are on the crystal's structure and ground state.", "r²SCAN can give a metal moments that are too large, or that the real one lacks, and can choose the wrong order."], "values": {"log_moment_slope_with_log_volume": 0.77, "hydrostatic_bulk_modulus_GPa": 194}, "structure": {"cell": {"a": 4.214, "b": 6.061, "c": 12.595}, "sites": [["Mn", "2a", 0, 0, 0], ["Ru", "2d", 0.5, 0, 0.5], ["Ru", "4i", 0, 0, 0.3305], ["Ru", "4j", 0.5, 0, 0.152], ["Al", "4h", 0, 0.2261, 0.5], ["Al", "8l", 0, 0.262, 0.1731]], "relaxed_in": "r²SCAN", "starting_structure": "a guess, made by putting other elements into another crystal's structure, and relaxing or resizing it with learned potentials"}, "ground_state": {"method": "r²SCAN", "program": "dft", "energy_above_hull_meV_per_atom": 0, "magnetic_order": "antiferromagnetic"}, "notes_on_the_results": {"notes": ["With 2% less and more volume (steps of 0.02 in ln V), and the shape and atoms relaxed, in the same magnetic order, the pressure changes by +4.06 and −3.72 GPa, which is a bulk modulus of 194 GPa. Each 1% of volume changes a by 0.33%, b by 0.38% and c by 0.29%.", "The integral of the spin density's size, which is 0.39 μB per atom, changes by −1.58% when squeezed and by +1.51% when stretched, so d ln m/d ln V is 0.77."]}, "run_times": {"this_property": ["r²SCAN relaxation in a fixed cell, 7 runs (24 atoms, 256 k-points, spin-polarised): from 60 s (2 steps) to 2.1 min (4 steps) on 16 vCPUs, summing to 11 min."]}}